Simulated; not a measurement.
{"subject": "Diffusion of one Co adatom on one layer of pseudomorphic Pd on Ru(0001)", "series": ["Adatoms on one layer of pseudomorphic Pd on Ru(0001), in which the adatom changes", "Co adatoms on Ru(0001), with a pseudomorphic cap beneath them, in which the cap changes"], "substrate": "The cell has Pd₁₆Ru₄₈ and one adatom, in 10.79 × 10.79 Å at 60°, and is 21.9 Å high. It was cut from the hcp crystal (a = 2.697 Å in r²SCAN+rVV10, and r²SCAN+rVV10's c/a of 1.577), with close-packed rows along x, and its lowest 32 atoms are held. The added element's arrangement is a chosen model, begun on the sites that continue the metal's own stacking, and wasn't compared with others, such as mixed, clustered or misfitted ones. The clean slab was relaxed in each semilocal method, also from one random shake, which found nothing lower by over 0.02 eV. No other reconstruction was tried, whatever the real face does.", "method": {"r²SCAN+rVV10": "Plane-wave PAW in the DFT code, with a cutoff of 510 eV (the middle of a smooth one), 3 × 3 k-points centred on Γ, Gaussian smearing of 0.15 eV extrapolated to zero, and a dipole correction. Spin is collinear, with a free moment. Each site and saddle is converged to 0.03 eV/Å on DFT's own forces, and each saddle's DFT curvature along its path is negative or nearly zero, unless a doubt says otherwise. Forces had an SCF tolerance of 1e-6 eV an atom, which is looser than the default. Each energy had the default, and the program's search for lower electronic states.", "PBEsol": "Converged in the same way at its own lattice constant (-0.2%), with a cutoff of 420 eV. r²SCAN+rVV10's points didn't give its barriers, so it had a search of its own, from those paths.", "RPBE": "Converged in the same way at its own lattice constant (+1.4%), with a cutoff of 420 eV. Its points began at r²SCAN+rVV10's, and it had no search of its own for other sites or paths.", "search": "The learned potential PET-OMat-S v1.0.0, corrected to this case's 35 r²SCAN+rVV10 points, proposed the structures. From 6 unlike places it found 2 sites and traced 1 path between sites, and 6 exchanges with one surface atom, of which DFT followed the lowest if it came within about 0.6 eV of the hops. Every energy here is DFT's, but which sites a saddle joins, and the stability of each point in other directions, rest on that corrected potential. An exchange that DFT didn't follow can still end far below the adatom's lowest site.", "left_out": "The energies have no zero-point or thermal part, and no spin–orbit coupling. The cell is neutral, and the surface has no defects but those named."}, "known_errors": ["No measurement on a strained, capped, alloyed or partly covered metal was compared. Against 87 measured barriers on flat faces, mostly of metals, r²SCAN+rVV10's median error is 26% (0.08 eV), more often too high than too low, which misses our mark of 20%. Between cases that share an adatom or a substrate and differ by over 0.1 eV, it has the right order in 169 of 186 pairs, with a mean error of 47% of the mean difference. The measurements have errors too, and those of different laboratories sometimes differ severalfold. On the 67 that all three have, the median errors are 25% in r²SCAN+rVV10, 26% in PBEsol and 19% in RPBE.", "Against 26 measured adsorption energies of metal atoms, nearly all on metals, r²SCAN+rVV10's median error is 26% (0.53 eV; always guessing the measured median gives 15%), and it binds too strongly in 21. That misses our mark of 10%.", "A harder search from other starts, begun on another potential, was made for 24 random cases of this sort. It changed none of 31 barriers by over 0.03 eV, and 2 more had a value in only one of the searches. Rearranged structures are only met by chance, and it met one over 0.1 eV below the usual search's lowest in 1 of those cases. In one its lowest site was 1.6 eV (20%) higher.", "In 15 random cases on flat metals, two more layers with a finer k-mesh and more vacuum changed barriers by a mean of 0.01 eV (2% of their mean size) and at most 0.03 eV, and adsorption energies by a mean of 0.04 eV (1% or less of their mean size) and at most 0.14 eV. In 1 case the larger cell gave no barrier. In one more the two cells' lowest sites were unlike structures, 2.8 eV apart.", "In 11 random cases on flat metals, a wider cell changed barriers by a mean of 0.01 eV (3% of their mean size) and at most 0.07 eV, and adsorption energies by a mean of 0.04 eV (1% of their mean size) and at most 0.11 eV. In one more the two cells' lowest sites were unlike structures, 1.1 eV apart."], "meanings": "An adsorption energy is from the clean slab and the free atom, and is negative where the atom binds. A barrier for hopping is the highest saddle on the lowest route that was found from the adatom's lowest site to a copy of it, less that site's energy. A structure counts as rearranged, and not as a site, if an atom of the slab has left its place, or if the adatom lies over 2 Å below where it would touch the slab from above (by covalent radii).", "energies_eV": {"barrier for hopping, in the easiest direction": {"r²SCAN+rVV10": 0.065, "PBEsol": 0.093, "RPBE": 0.069}, "adsorption energy": {"r²SCAN+rVV10": -3.269, "PBEsol": -3.556, "RPBE": -2.507}}, "agreement_between_methods": ["The barrier for hopping spans 0.028 eV among these 3 methods, or 37% of their mean size.", "The adsorption energy spans 1.049 eV among these 3 methods, or 34% of their mean size.", "They agree on the sign of each energy that more than one of them gives."], "rates_per_second": {"about": "At 25, 100, 250 and 400 °C, for crossing one copy of that saddle from the site that its barrier counts from, by transition-state theory with no tunnelling or recrossing. Every method takes r²SCAN+rVV10's prefactors, which treat the adatom alone, on a held slab, as a quantum harmonic oscillator. The prefactors haven't been checked against measurements, and an error of 0.1 eV in a barrier changes a rate 49-fold at 25 °C and 5.6-fold at 400 °C.", "hopping, in the easiest direction": {"prefactor": "2.1e12, 2.1e12, 2.1e12, 2.1e12 (from vibrations of 2.6, 3.1 and 6.0 THz at the site, and 3.7 and 6.1 THz across the saddle)", "note": "The barrier is under 3 kT from 25 °C in r²SCAN+rVV10 and RPBE, and from 100 °C in PBEsol. The motion is then no longer by separate hops, and the rate is only a scale.", "r²SCAN+rVV10": "1.7e11, 2.8e11, 5.0e11, 6.8e11", "PBEsol": "5.6e10, 1.2e11, 2.7e11, 4.2e11", "RPBE": "1.4e11, 2.5e11, 4.5e11, 6.4e11", "fastest_over_slowest": "3, 2.4, 1.9, 1.6"}}, "routes_in_r²SCAN+rVV10": {"barrier for hopping, in the easiest direction": "Routes of this height span the whole plane. On the corrected potential one of them has 2 moves, of 1.6 and 1.5 Å, and advances by (-1.4, -2.3) Å."}, "sites_and_saddles_in_r²SCAN+rVV10": {"lowest site": {"place": "an fcc hollow (above no atom of the second layer)", "nearest_neighbours_A": "1 Pd at 2.42, 2 Pd at 2.49", "height_over_the_clean_slab's_outermost_atom_A": 1.9, "most_displaced_atom_of_the_slab": "Pd, by 0.02 Å", "adatom's_Bader_charge_e": 0.45, "adatom's_Hirshfeld_moment_muB": 2.51, "cell's_moment_muB": 3.19, "change_in_the_work_function_eV": -0.51, "atoms_around_the_adatom_A": "Co 0.00 0.00 0.00; Pd -1.28 0.74 -1.91; Pd 0.08 -1.62 -1.89; Pd 1.44 0.74 -1.89; Pd -2.61 -1.60 -1.88; Pd 0.08 3.07 -1.88; Pd 2.78 -1.60 -1.89"}, "saddle of the hop": {"energy_over_the_lowest_site_eV": 0.065, "place": "a bridge", "nearest_neighbours_A": "2 Pd at 2.39", "height_over_the_clean_slab's_outermost_atom_A": 1.9, "most_displaced_atom_of_the_slab": "Pd, by 0.07 Å", "adatom's_Bader_charge_e": 0.44, "adatom's_Hirshfeld_moment_muB": 2.5, "cell's_moment_muB": 3.17, "change_in_the_work_function_eV": -0.53, "adatom's_rough_share_of_the_motion_along_the_path": 0.98, "atoms_around_the_adatom_A": "Co 0.00 0.00 0.00; Pd 0.70 -1.20 -1.95; Pd -0.69 1.21 -1.95; Pd -1.99 -1.15 -1.84; Pd 2.00 1.16 -1.83; Pd -0.67 -3.51 -1.89; Pd -3.37 1.18 -1.89; Pd 3.38 -1.17 -1.89; Pd 0.68 3.51 -1.89"}, "other site 1": {"energy_over_the_lowest_site_eV": -0.002, "place": "an hcp hollow (above an atom of the second layer)", "nearest_neighbours_A": "1 Pd at 2.42, 1 Pd at 2.47, 1 Pd at 2.48", "height_over_the_clean_slab's_outermost_atom_A": 1.88, "most_displaced_atom_of_the_slab": "Pd, by 0.03 Å", "adatom's_Bader_charge_e": 0.46, "adatom's_Hirshfeld_moment_muB": 2.54, "cell's_moment_muB": 3.24, "change_in_the_work_function_eV": -0.5, "atoms_around_the_adatom_A": "Co 0.00 0.00 0.00; Pd 0.00 1.51 -1.89; Pd 1.36 -0.86 -1.87; Pd -1.37 -0.86 -1.87; Pd 2.69 1.49 -1.86; Pd -2.70 1.49 -1.86; Pd 0.00 -3.18 -1.86; Ru -0.01 -0.07 -4.14"}}, "in_the_other_searches": {"PBEsol": {"lowest site": {"place": "an hcp hollow (above an atom of the second layer)", "nearest_neighbours_A": "2 Pd at 2.40, 1 Pd at 2.41", "size_of_the_adatom's_moment_muB": 2.3}, "saddle of the easiest hop": {"place": "a bridge", "nearest_neighbours_A": "2 Pd at 2.35", "size_of_the_adatom's_moment_muB": 2.3}}}, "clean_surface": {"work_function_eV": {"r²SCAN+rVV10": 5.1, "PBEsol": 5.16, "RPBE": 4.85}, "top_layer's_d_band_centre_from_the_Fermi_level_eV": {"r²SCAN+rVV10": {"Pd": -2.31}}}, "free_atom": {"moment_muB": {"r²SCAN+rVV10": 3.0, "PBEsol": 3.0, "RPBE": 3.0}}, "run_times": ["r²SCAN+rVV10 relaxation of a bulk metal in the DFT code (2 atoms): 12 s on 8 vCPUs (AMD EPYC).", "r²SCAN+rVV10 relaxation of a clean slab (64 atoms): 347 s on 16 vCPUs (AMD EPYC).", "search for sites and paths on the learned potential PET-OMat-S v1.0.0 (65 atoms): 77 s on 8 vCPUs (Intel Xeon).", "r²SCAN+rVV10 single points that steer the search in the DFT code, 3 runs (65 atoms): 300 to 994 s each on 16 vCPUs (AMD EPYC, AMD EPYC 9755, Intel Xeon).", "search for sites and paths on the learned potential PET-OMat-S v1.0.0, corrected to the DFT points so far, 4 runs (65 atoms): 90 to 331 s each on 8 vCPUs (AMD EPYC, Intel Xeon).", "r²SCAN+rVV10 points that settle a minimum, and its search for lower states, in the DFT code, 2 runs (65 atoms): 4,599 to 8,385 s each on 16 vCPUs (AMD EPYC, Intel Xeon 6975P-C).", "r²SCAN+rVV10 points that settle a saddle, and its search for lower states, in the DFT code (65 atoms): 2,044 s on 16 vCPUs (AMD EPYC 9755).", "r²SCAN+rVV10 single point of a clean slab, with the search for lower states, in the DFT code (64 atoms): 793 s on 16 vCPUs (Intel Xeon).", "r²SCAN+rVV10 states of a free atom in the DFT code (1 atoms): 152 s on 8 vCPUs (AMD EPYC).", "r²SCAN+rVV10 single points for the adatom's vibrations in the DFT code, 2 runs (65 atoms): 1,302 to 1,387 s each on 16 vCPUs (AMD EPYC, Intel Xeon 6975P-C).", "PBEsol relaxation of a bulk metal in the DFT code (2 atoms): 8 s on 8 vCPUs (AMD EPYC).", "PBEsol relaxation of a clean slab, 2 runs (64 atoms): 16 to 189 s each on 16 vCPUs (AMD EPYC).", "PBEsol single point of a clean slab, with the search for lower states, in the DFT code (64 atoms): 183 s on 16 vCPUs (AMD EPYC).", "PBEsol states of a free atom in the DFT code (1 atoms): 26 s on 8 vCPUs (AMD EPYC).", "PBEsol points that settle a saddle, and its search for lower states, in the DFT code (65 atoms): 623 s on 16 vCPUs (AMD EPYC 9755).", "PBEsol points that settle a minimum, and its search for lower states, in the DFT code, 2 runs (65 atoms): 707 to 984 s each on 16 vCPUs (AMD EPYC, Intel Xeon).", "PBEsol single points that steer the search in the DFT code (65 atoms): 290 s on 16 vCPUs (Intel Xeon).", "RPBE relaxation of a bulk metal in the DFT code (2 atoms): 8 s on 8 vCPUs (AMD EPYC).", "RPBE relaxation of a clean slab, 2 runs (64 atoms): 16 to 186 s each on 16 vCPUs (AMD EPYC).", "RPBE single point of a clean slab, with the search for lower states, in the DFT code (64 atoms): 192 s on 16 vCPUs (AMD EPYC).", "RPBE states of a free atom in the DFT code (1 atoms): 30 s on 8 vCPUs (AMD EPYC).", "RPBE points that settle a saddle, and its search for lower states, in the DFT code (65 atoms): 699 s on 16 vCPUs (Intel Xeon).", "RPBE points that settle a minimum, and its search for lower states, in the DFT code, 2 runs (65 atoms): 2,049 to 3,587 s each on 16 vCPUs (Intel Xeon)."]}